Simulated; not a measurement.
{"formula": "V6O7F5", "space_group": "P1", "property": "magnetic ground state among collinear orders", "method": {"name": "r²SCAN+U (U = 1 eV on V)", "program": "dft", "known_error": "On oxides and halides with a U in our tests, it told rightly whether a magnet has a net moment or is an antiferromagnet in 158 of 184, missed measured ordered moments by 0.3 μB on average, and gave an order to 10 of 11 that really have none. Its competing phases and elements may have used any of our builds. Put on one zero, their energies agreed within 0.13 meV per atom in nine of ten, but about one magnetic run in fifty ended in another state."}, "notes": ["The moments are spins alone, and a site's is that within a sphere whose radius is about 0.4 of its atom's shortest bond.", "A label such as V1 counts that element's sites, in the structure's order.", "In our tests on oxides, the gap in r²SCAN with a U missed measured ones by 0.5 eV on average, and was about as often too wide as too narrow."], "caution": "Some of these results are doubtful; see the notes after them.", "values": {"magnetic_order": "ferromagnetic", "kind_of_order_is_decided_in_this_method": true, "net_moment_μB_per_formula_unit": 11.0, "magnetisation_T": 0.66, "site_moments_μB": {"V1": 1.54, "V2": 1.58, "V3": 1.46, "V4": 1.51, "V5": 1.09, "V6": 1.42, "O1": -0.07, "O2": -0.06, "O3": -0.08, "O4": -0.08, "O5": -0.07, "O6": -0.1, "O7": -0.07, "F2": 0.03}, "list_of_orders": [{"order": "parallel spins", "energy_meV_per_magnetic_atom": 0}, {"order": "spins opposed in none of the V3–V5 pairs at 2.96 Å, none of the V1–V6 pairs at 2.98 Å, all of the V2–V6 pairs at 3.01 Å, none of the V1–V5 pairs at 3.46 Å, none of the V1–V3 pairs at 3.50 Å and all of the V2–V5 pairs at 3.59 Å", "energy_meV_per_magnetic_atom": 17.6}, {"order": "spins opposed in none of the V3–V5 pairs at 2.96 Å, none of the V1–V6 pairs at 2.98 Å, all of the V2–V6 pairs at 3.01 Å, none of the V1–V5 pairs at 3.46 Å, all of the V1–V3 pairs at 3.50 Å and none of the V2–V5 pairs at 3.59 Å", "energy_meV_per_magnetic_atom": 18.4}, {"order": "spins opposed in all of the V3–V5 pairs at 2.96 Å, none of the V1–V6 pairs at 2.98 Å, none of the V2–V6 pairs at 3.01 Å, all of the V1–V5 pairs at 3.46 Å, none of the V1–V3 pairs at 3.50 Å and none of the V2–V5 pairs at 3.59 Å", "energy_meV_per_magnetic_atom": 19.2}]}, "structure": {"cell": {"a": 4.614, "b": 5.535, "c": 7.618, "alpha": 86.2, "beta": 88.44, "gamma": 87.89}, "sites": [["V", "1a", 0, 0, 0], ["V", "1a", 0.0038, 0.6653, 0.3478], ["V", "1a", 0.495, 0.5061, 0.0131], ["V", "1a", 0.5327, 0.8396, 0.6882], ["V", "1a", 0.5538, 0.19, 0.3407], ["V", "1a", 0.9645, 0.3351, 0.6778], ["O", "1a", 0.3063, 0.4661, 0.243], ["O", "1a", 0.3099, 0.7999, 0.916], ["O", "1a", 0.6988, 0.8774, 0.4433], ["O", "1a", 0.7078, 0.5324, 0.7874], ["O", "1a", 0.7117, 0.2071, 0.1143], ["O", "1a", 0.8025, 0.3737, 0.444], ["O", "1a", 0.811, 0.0382, 0.7779], ["F", "1a", 0.2048, 0.6336, 0.5827], ["F", "1a", 0.2068, 0.2979, 0.9012], ["F", "1a", 0.2049, 0.9714, 0.2467], ["F", "1a", 0.3082, 0.1449, 0.5742], ["F", "1a", 0.8071, 0.7051, 0.1142]], "relaxed_in": "r²SCAN+U (U = 1 eV on V)", "starting_structure": "a calculated one from the Materials Project"}, "ground_state": {"method": "r²SCAN+U", "program": "dft", "energy_above_hull_meV_per_atom": 27}, "notes_on_the_results": {"notes": ["By their coarse meshes of k-points, the list's energies can be several meV off.", "This is the lowest state found from 46 collinear starts. The list's distances and energies, per V, are from rougher runs with fewer k-points, on the structure relaxed from parallel spins. An order that turns over less often, as with two layers up and two down, or unevenly, as with one spin in four, lies closer to parallel spins, at +14.0 meV per V with the full k-points, but isn't counted as the best other state. The list leaves out further states, from +21 up.", "The electrons with a U may settle in several states, and this is the lowest that a search found in this cell."]}}